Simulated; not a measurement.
{"formula": "Na5AcO4", "space_group": "C2/m", "property": "band gap", "method": {"name": "HSE06, without phonons or spin–orbit coupling, but for the values that name the coupling", "program": "dft", "known_error": "In our tests on 150 semiconductors to which it gave 1 to 4 eV, HSE06 missed the measured gap by 0.3 eV on average, and was up to about 1 eV too narrow in ionic ones."}, "notes": ["The change that spin–orbit coupling makes to the gap is from HSE06 made self-consistent with it.", "In our tests on 16 gaps under 4 eV, HSE06 with the coupling was 0.2 eV narrower than measured on average, and it can be 1 eV narrower in an ionic crystal.", "Coordinates of k are in the reciprocal axes of the conventional cell."], "structure": {"cell": {"a": 12.507, "b": 3.743, "c": 6.409, "beta": 102.06}, "sites": [["Na", "2a", 0, 0, 0], ["Na", "4i", 0.2648, 0, 0.3367], ["Na", "4i", 0.3329, 0, 0.9634], ["Ac", "2c", 0, 0, 0.5], ["O", "4i", 0.1467, 0, 0.8297], ["O", "4i", 0.3968, 0, 0.6568]], "relaxed_in": "r²SCAN", "starting_structure": "a calculated one from the Alexandria database"}, "values": {"band_gap_eV": 3.53, "gap_type": "direct", "valence_top_at": "Γ", "conduction_bottom_at": "Γ", "least_direct_gap_eV": 3.53, "band_gap_with_spin_orbit_eV": 3.46, "gap_type_with_spin_orbit": "indirect, but nearly direct", "least_direct_gap_with_spin_orbit_eV": 3.48}, "ground_state": {"method": "r²SCAN", "program": "dft", "energy_above_hull_meV_per_atom": 63, "band_gap_eV": 2.71, "band_gap_with_spin_orbit_eV": 2.65, "magnetic_order": "none"}, "notes_on_the_results": {"notes": ["The valence bands are as high at a point near k = (0.33, 0.13, −0.17), to within 0.01 eV."]}, "run_times": {"this_property": ["HSE06 single point with band energies, 2 runs (10 atoms): 13 s (30 k-points, bands at 2 k-points) and 20 s (72 k-points, bands at 4 k-points) on 16 vCPUs (Intel Xeon).", "HSE06+SOC single point with band energies (10 atoms, 30 k-points, bands at 2 k-points): 2.8 min on 32 vCPUs (Intel Xeon).", "Together these used 98 vCPU-minutes."]}}